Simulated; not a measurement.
{"formula": "ZnPdP2O7", "space_group": "Imma", "property": "electric field gradients and quadrupole couplings", "method": {"name": "r²SCAN", "program": "dft", "known_error": "In our tests on 74 crystals, 83 quadrupole couplings of various elements lay typically 10% from the measured ones, and within 25% four times in five, though small ones can be far off."}, "notes": ["The gradients are for atoms at rest. Vzz is the tensor's principal value of largest size. A coupling is the size of eQVzz/h, for the isotope's tabulated quadrupole moment Q (Stone, IAEA, INDC(NDS)-0833, 2021). A site's number counts its element's sites in the structure's order.", "The remaining notes are on the crystal's structure and ground state.", "The gap of an oxide of Zn, Cd, In or tetravalent Sn in r²SCAN is often half the real one."], "values": {"sites": {"Zn": {"Vzz_1e21_V_per_m2": -9.69, "asymmetry": 0.07, "Vzz_axis": "towards a neighbouring O", "isotope": "67Zn", "quadrupole_coupling_size_MHz": 28.6, "highest_NQR_line_MHz": 8.56}, "Pd": {"Vzz_1e21_V_per_m2": null}, "P": {"Vzz_1e21_V_per_m2": 4.63, "asymmetry": 0.42}, "O1": {"Vzz_1e21_V_per_m2": 12.7, "asymmetry": 0.69, "isotope": "17O", "quadrupole_coupling_size_MHz": 7.87, "highest_NQR_line_MHz": 2.19}, "O2": {"Vzz_1e21_V_per_m2": 11.1, "asymmetry": 0.17, "isotope": "17O", "quadrupole_coupling_size_MHz": 6.89, "highest_NQR_line_MHz": 2.06}, "O3": {"Vzz_1e21_V_per_m2": -11.5, "asymmetry": 0.62, "isotope": "17O", "quadrupole_coupling_size_MHz": 7.11, "highest_NQR_line_MHz": 2.0}}}, "structure": {"cell": {"a": 5.778, "b": 12.225, "c": 6.86}, "sites": [["Zn", "4a", 0, 0, 0], ["Pd", "4c", 0.25, 0.25, 0.25], ["P", "8h", 0, 0.1334, 0.5807], ["O", "4e", 0, 0.25, 0.688], ["O", "8h", 0, 0.0463, 0.7313], ["O", "16j", 0.2237, 0.1308, 0.4567]], "relaxed_in": "r²SCAN", "starting_structure": "a calculated one from the Materials Project"}, "ground_state": {"method": "r²SCAN", "program": "dft", "energy_above_hull_meV_per_atom": 30, "magnetic_order": "none"}, "notes_on_the_results": {"notes": ["In 10²¹ V/m², Vzz comes out as −25.0 (asymmetry 0.04) at Pd. That isn't given as a value, since it's what is left of large parts that cancel, on which our codes have disagreed.", "Among the atoms of Zn, Vzz lies along 2 different directions.", "The remaining notes are on the crystal's structure and ground state.", "The crystal's relaxation began in space group Pnma with 44 atoms in the primitive cell, and ended within 0.03 Å of the higher symmetry of space group Imma."]}, "run_times": {"this_property": ["r²SCAN single point with electric field gradients (22 atoms, 147 k-points): 32 s on 4 vCPUs (Intel Xeon)."]}}